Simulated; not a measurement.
{"formula": "Hf4AuGaC2", "space_group": "P-6m2", "property": "electric field gradients and quadrupole couplings", "method": {"name": "r²SCAN", "program": "dft", "known_error": "These runs use's own PAW data, which differ from the ground state's."}, "notes": ["The gradients are for atoms at rest. Vzz is the tensor's principal value of largest size. A coupling is the size of eQVzz/h, for the isotope's tabulated quadrupole moment Q (Stone, IAEA, INDC(NDS)-0833, 2021). A site's number counts its element's sites in the structure's order.", "Spin–orbit coupling is left out, which can move the gradients at and beside Hf and Au. In our tests it moved some heavy elements' by next to nothing, and Bi's in Bi₂Se₃ by over half."], "caution": "Some of these results are doubtful; see the notes after them.", "structure": {"cell": {"a": 3.279, "c": 13.985}, "sites": [["Hf", "2g", 0, 0, 0.3408], ["Hf", "2h", "1/3", "2/3", 0.1598], ["Au", "1a", 0, 0, 0], ["Ga", "1d", "1/3", "2/3", 0.5], ["C", "2i", "2/3", "1/3", 0.2519]], "relaxed_in": "r²SCAN", "starting_structure": "a calculated one from the Open Quantum Materials Database"}, "values": {"sites": {"Hf1": {"Vzz_1e21_V_per_m2": 6.94, "asymmetry": 0.0, "isotope": "177Hf", "quadrupole_coupling_size_MHz": 565, "highest_NQR_line_MHz": 121}, "Hf2": {"Vzz_1e21_V_per_m2": 2.61, "asymmetry": 0.0, "isotope": "177Hf", "quadrupole_coupling_size_MHz": 213, "highest_NQR_line_MHz": 45.6}, "Au": {"Vzz_1e21_V_per_m2": -41.0, "asymmetry": 0.0, "Vzz_axis": "along c", "isotope": "197Au", "quadrupole_coupling_size_MHz": 542, "highest_NQR_line_MHz": 271}, "Ga": {"Vzz_1e21_V_per_m2": -17.1, "asymmetry": 0.0, "isotope": "69Ga", "quadrupole_coupling_size_MHz": 70.5, "highest_NQR_line_MHz": 35.3}, "C": {"Vzz_1e21_V_per_m2": 0.17, "asymmetry": 0.0}}}, "ground_state": {"method": "r²SCAN", "program": "dft", "energy_above_hull_meV_per_atom": 51, "magnetic_order": "none"}, "notes_on_the_results": {"notes": ["By Löwdin's projections in the DFT code, Au's d orbitals hold 9.56 electrons, and dxy + dx²−y² − (dxz + dyz)/2 − dz² is +0.09, with z along the axis of Vzz. These counts move charge from anions to cations, so they compare only between sites with like neighbours, and to about 0.03 electron. A positive imbalance makes Vzz more positive, but uneven p orbitals, which aren't counted, often outweigh it.", "The gradient at Au is less sure than the known error says. Those of linear gold(I) were 11 to 38% too small, and those of square-planar gold(III) up to 1.9 mm/s off, most of all where the measured one is near zero.", "At Hf1, Hf2, Ga and C, a coarser mesh of k-points may change the gradient by up to a quarter, or by 0.04 × 10²¹ V/m² where it is small."]}, "run_times": {"this_property": ["r²SCAN single point with electric field gradients (8 atoms, 3,750 k-points): 3.0 min on 4 vCPUs (Intel Xeon).", "r²SCAN single point with electric field gradients on a coarser k-mesh as a check (8 atoms, 1,805 k-points): 50 s on 4 vCPUs (Intel Xeon).", "r²SCAN single point (8 atoms, 900 k-points): 47 s on 4 vCPUs (AMD EPYC).", "Together these used 19 vCPU-minutes."]}}